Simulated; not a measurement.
{"formula": "AgNi2AuO4", "space_group": "P-6m2", "property": "Bader charges", "method": {"name": "r²SCAN+U (U = 2.4 eV on Ni), with Bader's analysis of the density", "program": "our DFT code", "known_error": "In our tests on over 100 crystals, our DFT code's and VASP's mean charges of an element differed by 0.01 e in the median, and by about 0.3 e at most, in perchlorates, where our DFT code's match a calculation with all the electrons."}, "notes": ["A Bader charge is not an oxidation state: in a salt it's usually smaller, and in an alloy it also counts how the atoms share the space.", "Our own script averages the atoms' charges, and gives any maximum of the density on a bond between two like atoms of a non-metal or metalloid to those atoms.", "Electrons between the atoms, as in an electride, count as an atom's unless the density has a maximum there.", "The values leave out spin–orbit coupling.", "The remaining notes are on the crystal's structure and ground state.", "r²SCAN+U can choose the wrong magnetic order, or give one to a crystal that really has none."], "caution": "The crystal's structure or ground state is in some doubt; see the notes after the results.", "values": {"mean_charges_e": {"Ag": 0.57, "Ni": 1.42, "Au": 0.58, "O": -1.0}, "mean_basin_volumes_Å3": {"Ag": 17.2, "Ni": 7.8, "Au": 17.8, "O": 10.4}}, "structure": {"cell": {"a": 2.965, "c": 12.115}, "sites": [["Ag", "1a", 0, 0, 0], ["Ni", "2h", "1/3", "2/3", 0.2509], ["Au", "1f", "2/3", "1/3", 0.5], ["O", "2g", 0, 0, 0.1694], ["O", "2i", "2/3", "1/3", 0.3343]], "relaxed_in": "r²SCAN+U (U = 2.4 eV on Ni)", "starting_structure": "a calculated one from the Open Quantum Materials Database"}, "ground_state": {"method": "r²SCAN+U", "program": "our DFT code", "energy_above_hull_meV_per_atom": 6, "magnetic_order": "ferromagnetic"}, "notes_on_the_results": {"notes": ["The remaining notes are on the crystal's structure and ground state.", "The crystal comes out as a metal with its U, which suits insulators: a U favours moments, and an order of charges or orbitals that would open a gap can be missed."]}, "run_times": {"this_property": ["Our DFT code, r²SCAN+U single point with Bader charges (8 atoms, 1,156 k-points, spin-polarised): 75 s on 4 vCPUs (AMD EPYC)."]}}